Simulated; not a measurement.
{"formula": "C32H28N6NiO4", "space_group": "P-1", "property": "relaxed structure and formation energy", "method": {"name": "r²SCAN+rVV10", "program": "dft", "known_error": "On molecular and organic crystals with hydrogen in our tests, none with a Hubbard U, it put 14 formation energies 0.1 eV per atom below their measured enthalpies, and made volumes 5% too small, on average. Its competing phases and elements may have used any of our builds. Put on one zero, their energies agreed within 0.13 meV per atom in nine of ten, but about one magnetic run in fifty ended in another state."}, "notes": ["The hull is built from a list of measured and predicted phases of these elements, in the same method. Most of those were relaxed by a learned potential and then loosely by DFT, which in a few left the potential's cell as it was.", "In our tests the cohesive energies of 22 transition metals missed by 0.4 eV per atom on average, and a compound carries its elements' errors in proportion.", "The formation energy leaves out zero-point energy, which matters with so much hydrogen.", "The cohesive energy is relative to free atoms, and not to free molecules.", "An organic compound can lie far above the hull and still keep, since its bonds change only over high barriers.", "The groups are judged by their atoms' distances, and leave out bonds to metals.", "A label such as N1 counts that element's sites, in the structure's order.", "The formation energy is relative to N₂ molecules, H₂ molecules, ferromagnetic fcc Ni, graphite and O₂ molecules.", "Our list of phases has no other structure of this formula, so none was compared.", "Without a U, the gap in r²SCAN+rVV10 of a compound with moments on an open d shell can be several times too narrow.", "r²SCAN+rVV10 can choose the wrong magnetic order, or give one to a crystal that really has none."], "caution": "Some of these results are doubtful; see the notes after them.", "structure": {"cell": {"a": 6.077, "b": 7.167, "c": 15.834, "alpha": 99.79, "beta": 99.19, "gamma": 94.06}, "sites": [["N", "2i", 0.1658, 0.2155, 0.0946], ["N", "2i", 0.1751, 0.7553, 0.0798], ["N", "2i", 0.4535, 0.4308, 0.1463], ["H", "2i", 0.0263, 0.9137, 0.5733], ["H", "2i", 0.0967, 0.6595, 0.3003], ["H", "2i", 0.1575, 0.3789, 0.5277], ["H", "2i", 0.2371, 0.234, 0.3477], ["H", "2i", 0.2003, 0.8389, 0.4507], ["H", "2i", 0.2357, 0.4212, 0.7947], ["H", "2i", 0.2684, 0.8636, 0.8812], ["H", "2i", 0.2636, 0.5634, 0.6768], ["H", "2i", 0.2708, 0.5015, 0.9085], ["H", "2i", 0.3998, 0.2865, 0.0147], ["H", "2i", 0.4134, 0.036, 0.6482], ["H", "2i", 0.4049, 0.302, 0.8657], ["H", "2i", 0.4283, 0.178, 0.4628], ["H", "2i", 0.4669, 0.9928, 0.1981], ["Ni", "1a", 0, 0, 0], ["C", "2i", 0.0018, 0.199, 0.2282], ["C", "2i", 0.0675, 0.183, 0.3154], ["C", "2i", 0.081, 0.9007, 0.6405], ["C", "2i", 0.1614, 0.2816, 0.1815], ["C", "2i", 0.2158, 0.8724, 0.8134], ["C", "2i", 0.2591, 0.6498, 0.3383], ["C", "2i", 0.298, 0.9694, 0.6823], ["C", "2i", 0.3182, 0.7513, 0.4228], ["C", "2i", 0.3204, 0.3687, 0.5653], ["C", "2i", 0.3403, 0.4197, 0.2142], ["C", "2i", 0.3425, 0.3085, 0.0763], ["C", "2i", 0.3532, 0.44, 0.8556], ["C", "2i", 0.3644, 0.9542, 0.7688], ["C", "2i", 0.3793, 0.4719, 0.6497], ["C", "2i", 0.4093, 0.5357, 0.3013], ["C", "2i", 0.4718, 0.2575, 0.5288], ["O", "2i", 0.0105, 0.1841, 0.9115], ["O", "2i", 0.267, 0.8326, 0.0262]], "relaxed_in": "r²SCAN+rVV10", "before_relaxation": {"source": "a measured one from the Crystallography Open Database", "space_group": "P-1", "cell": {"a": 6.081, "b": 7.388, "c": 16.056, "alpha": 100.55, "beta": 98.89, "gamma": 94.55}, "sites": [["N", "2i", 0.1673, 0.2101, 0.0959], ["N", "2i", 0.1753, 0.7572, 0.0754], ["N", "2i", 0.4501, 0.4294, 0.148], ["H", "2i", 0.0379, 0.9102, 0.5859], ["H", "2i", 0.1159, 0.6513, 0.3037], ["H", "2i", 0.1928, 0.3788, 0.533], ["H", "2i", 0.2116, 0.2211, 0.3418], ["H", "2i", 0.2117, 0.8227, 0.4439], ["H", "2i", 0.2499, 0.438, 0.8009], ["H", "2i", 0.2626, 0.8673, 0.8699], ["H", "2i", 0.2873, 0.5502, 0.6721], ["H", "2i", 0.2919, 0.4844, 0.9017], ["H", "2i", 0.3855, 0.2881, 0.0248], ["H", "2i", 0.3989, 0.0249, 0.6547], ["H", "2i", 0.4036, 0.3221, 0.8532], ["H", "2i", 0.4417, 0.1894, 0.4758], ["H", "2i", 0.4886, 0.9994, 0.203], ["Ni", "1a", 0, 0, 0], ["C", "2i", 0.0015, 0.1944, 0.2289], ["C", "2i", 0.0663, 0.178, 0.3137], ["C", "2i", 0.0832, 0.9021, 0.643], ["C", "2i", 0.1628, 0.2754, 0.1828], ["C", "2i", 0.2172, 0.8752, 0.8128], ["C", "2i", 0.2542, 0.6447, 0.3365], ["C", "2i", 0.2996, 0.9703, 0.6839], ["C", "2i", 0.3123, 0.7484, 0.4205], ["C", "2i", 0.3312, 0.3725, 0.5657], ["C", "2i", 0.3373, 0.4141, 0.2154], ["C", "2i", 0.342, 0.3049, 0.0785], ["C", "2i", 0.3578, 0.4431, 0.852], ["C", "2i", 0.3664, 0.9559, 0.7691], ["C", "2i", 0.3883, 0.4759, 0.6491], ["C", "2i", 0.4047, 0.5314, 0.302], ["C", "2i", 0.4808, 0.2595, 0.5313], ["O", "2i", 0.0101, 0.1845, 0.9145], ["O", "2i", 0.2672, 0.8358, 0.0226]]}}, "values": {"formation_energy_eV_per_atom": -0.052, "energy_above_hull_meV_per_atom": 264, "cohesive_energy_eV_per_atom": 5.08, "band_gap_eV": 2.33, "gap_is_direct": false, "least_direct_gap_eV": 2.46, "density_g_per_cm3": 1.54, "volume_Å3_per_atom": 9.4, "magnetic_order": "ferromagnetic", "kind_of_order_is_decided_in_this_method": false, "net_moment_μB_per_formula_unit": 2.0, "covalent_groups_of_non_metals_per_formula_unit": {"C16H14N2": 2, "NO2": 2}, "dimensions_of_bonding": 0, "is_polar": false, "nearest_neighbours_Å": {"H–C": 1.08, "N–O": 1.26, "N–C": 1.32, "C–C": 1.39, "N–Ni": 2.04}, "neighbours": {"N1": "2 C at 1.32 and 1.38 Å (106° apart) and 1 Ni at 2.04 Å", "N2": "2 O at 1.26 and 1.27 Å (112° apart)", "N3": "3 C (1 at 1.34, 1 at 1.38 and 1 at 1.45 Å)", "H1, H2, H3, H4, H5, H6, H7, H8, H9, H10, H11, H12, H13 and H14": "1 C at 1.08 to 1.09 Å", "Ni": "2 N at 2.04 Å and 4 O (2 at 2.09 and 2 at 2.12 Å) [2 more N at 2.53 Å]", "C1 and C15": "3 C at 1.40 to 1.46 Å", "C2, C3, C5, C6, C7, C8, C9, C13, C14 and C16": "1 H at 1.08 to 1.09 Å and 2 C at 1.39 to 1.40 Å (C–C–C 119 to 121°)", "C4 and C10": "1 N at 1.38 Å and 2 C at 1.39 to 1.46 Å", "C11": "1 H at 1.08 Å and 2 N at 1.32 and 1.34 Å (N–C–N 111°)", "C12": "3 H at 1.09 Å and 1 N at 1.45 Å", "O1 and O2": "1 N at 1.26 to 1.27 Å and 1 Ni at 2.09 to 2.12 Å (N–O–Ni 93 to 95°)"}, "lowest_mixture_of_other_formulas": [{"formula": "C", "share_of_atoms": 0.444}, {"formula": "NH3·H2O", "space_group": "Pbca", "share_of_atoms": 0.394, "formation_energy_eV_per_atom": -0.675}, {"formula": "NH3", "space_group": "P2_13", "share_of_atoms": 0.113, "formation_energy_eV_per_atom": -0.365, "structure_is_from": "the Materials Project"}, {"formula": "CH4", "space_group": "I-43m", "share_of_atoms": 0.035, "formation_energy_eV_per_atom": -0.258, "structure_is_from": "the Materials Project"}, {"formula": "Ni", "share_of_atoms": 0.014}], "energy_above_that_mixture_meV_per_atom": 264}, "measured": ["Measured at 100 K: a = 6.081 Å, b = 7.388 Å, c = 16.056 Å, α = 100.55°, β = 98.89° and γ = 94.55° (Kounavi et al., CrystEngComm, 2012; COD 7208733). The relaxed volume is 4.1% smaller. In the measured cell, the relaxed fractional coordinates put every atom but H within 0.08 Å of its measured place, and every H within 0.27 Å. A measured place of H is often rough, above all where it was found with X-rays, which hardly see H and put it too near the atom that it is bonded to."], "notes_on_the_results": {"notes": ["DFT reaches this structure both by itself and after a learned potential has taken the relaxation's first steps. No distortion of lower symmetry was looked for, except any that an order of spins or orbitals brings, so the crystal may be unstable against one.", "Another state ties with parallel spins, which are shown by convention.", "The lowest orders that were compared lie within 1 meV per magnetic atom of each other, so in this method the crystal would order only below about 10 K, if at all, unless other pairs of spins couple more strongly.", "The strongest bonds, judged by their lengths, form separate NiC₃₂O₄N₆H₂₈ groups, and the shortest contact between those is H–H at 2.11 Å. Between atoms other than H it is C–O at 3.01 Å.", "The magnetic order is undecided, since the lowest states are too close to rank with confidence.", "The band gap runs from the top of the valence bands at the zone-boundary point k = (0, 0.5, 0) in the majority spin to the bottom of the conduction bands at the zone-boundary point k = (0, 0.5, 0) in the other. The least direct gap within one spin lies at the zone-boundary point k = (0.5, 0, −0.5). Here k is in the reciprocal axes of the conventional cell."]}, "run_times": {"relaxation_and_ground_state": ["The learned potential PET-OMat, first guess at the structure, which DFT may not use (71 atoms): 48 s on 4 vCPUs (AMD EPYC).", "r²SCAN+rVV10 single point, 19 runs: from 7 s (71 atoms, 12 k-points, spin-polarised, light settings) to 53 s (71 atoms, 18 k-points, spin-polarised) on 16 vCPUs, summing to 6.7 min.", "r²SCAN+rVV10 relaxation, 9 runs: from 15 s (71 atoms, 18 k-points, spin-polarised, 2 steps) to 2.9 min (71 atoms, 18 k-points, spin-polarised, 16 steps) on 16 vCPUs, summing to 9.0 min.", "r²SCAN+rVV10 single point with band energies, 2 runs (71 atoms, 64 k-points, spin-polarised): 68 s (bands at 45 k-points) and 2.7 min (bands at 82 k-points) on 16 vCPUs.", "Together these used 5.3 vCPU-hours."]}}